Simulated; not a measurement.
{"formula": "BiInO3", "space_group": "Pna2_1", "property": "effective masses", "method": {"name": "r²SCAN without spin–orbit coupling or phonons, as the bare bands' conductivity masses, averaged over each edge's carriers at 300 K", "program": "The DFT code and BoltzTraP2 26.3.1"}, "notes": ["A carrier's mass is the harmonic mean over directions.", "The distance to the next band is the least at one k-point, among the states within 0.1 eV of the edge.", "Spin–orbit coupling on its heavy atoms can change the masses markedly.", "Coordinates of k are in the reciprocal axes of the conventional cell.", "The remaining notes are on the crystal's structure and ground state.", "With spin–orbit coupling a gap in r²SCAN is usually too narrow, so it needn't be nearer the real one than the gap without."], "caution": "Some of these results are doubtful; see the notes after them.", "values": {"electron_mass_mₑ": 1.2, "electron_masses_by_direction_mₑ": {"along b": 0.81, "along c": 1.3, "along a": 2.2}, "electron_density_of_states_mass_mₑ": 2.1, "effective_density_of_conduction_states_at_300_K_per_cm3": 7.8e+19, "conduction_bottom_at": "near k = (0.5, 0.5, 0.38)", "distance_to_the_next_conduction_band_eV": 0.0, "hole_mass_mₑ": 3.1, "hole_masses_by_direction_mₑ": {"along c": 2.3, "along b": 3.7, "along a": 4.1}, "hole_density_of_states_mass_mₑ": 7.8, "effective_density_of_valence_states_at_300_K_per_cm3": 5.4e+20, "valence_top_at": "zone-boundary point k = (0, 0.5, 0.5)", "distance_to_the_next_valence_band_eV": 0.0}, "structure": {"cell": {"a": 5.964, "b": 5.624, "c": 8.437}, "sites": [["Bi", "4a", 0.062, 0.0049, 0], ["In", "4a", 0.0023, 0.5024, 0.2208], ["O", "4a", 0.0457, 0.6109, 0.4619], ["O", "4a", 0.1671, 0.163, 0.2253], ["O", "4a", 0.2046, 0.1971, 0.6427]], "relaxed_in": "r²SCAN", "starting_structure": "a calculated one from the Materials Project"}, "ground_state": {"method": "r²SCAN", "program": "dft", "energy_above_hull_meV_per_atom": 29, "magnetic_order": "none"}, "notes_on_the_results": {"notes": ["Two bands meet at the valence top.", "The remaining notes are on the crystal's structure and ground state.", "Without spin–orbit coupling, a wide gap in r²SCAN of an oxide of Bi is typically within about 10% of the measured edge of absorption."], "on_the_method": {"known_error": "We have no test on bands as narrow as its holes', whose masses depend strongly on the functional, and whose real carriers often hop as small polarons."}}, "run_times": {"this_property": ["r²SCAN single point with band energies, 6 runs (20 atoms, 36 k-points): from 14 s (bands at 45 k-points) to 2.3 min (bands at 320 k-points) on 16 vCPUs, summing to 6.0 min.", "r²SCAN single point with band energies (20 atoms, 36 k-points, bands at 2 k-points): 26 s on 4 vCPUs (Intel Xeon).", "BoltzTraP2, band interpolation and Boltzmann transport (20 atoms, 7 bands, 637 irreducible k-points): 18 s on 4 vCPUs (AMD EPYC).", "Together these used 99 vCPU-minutes."]}}